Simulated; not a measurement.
{"formula": "LiSmO2", "space_group": "P2_1/c", "property": "phonon spectrum", "method": {"name": "harmonic phonons by finite displacements in r²SCAN", "program": "Our DFT code for the forces and phonopy 4.13 for the interpolation, with our own scripts for the force constants and sums", "known_error": "In our tests of r²SCAN on insulators without moments, the highest optical frequency at Γ, without any longitudinal shift, was typically 1.3% from the measured one (91 crystals) and the entropy at 298 K 1.2% (62), with nine in ten within about 6 and 4%, but one soft polar mode was 30% too low."}, "notes": ["The force constants are from frozen waves at 8 distinct wavevectors, on a superlattice that is at least 11 Å across.", "The LO–TO splitting is from Born charges and ε∞ found by perturbation theory in our DFT code with r²SCAN.", "The optical frequencies at Γ are without the shift of the longitudinal modes.", "The sums over the modes are given whether or not the crystal survives to each temperature, and leave out anharmonicity and thermal expansion.", "The sums also lack the part of the 4f electrons that are held in the core.", "An instability between the calculated wavevectors could be missed, as could a weak one to a uniform strain.", "The Debye temperature is that of a Debye spectrum with the same mean frequency, and can lie far from the usual one, which rests on the sound waves.", "The dispersion's lines are in the reciprocal axes of the conventional cell, and run from Γ up to the wave that doubles the primitive cell. A point with * is interpolated, which is least sure for the lowest branches, and can make a real mode imaginary. At ζ = 0 the longitudinal modes have their shift for that direction.", "Wavevectors q are in the reciprocal axes of the conventional cell.", "Our tests of these vibrations against measurement had no crystal with a partly filled 4f shell in the core.", "The remaining notes are on the crystal's structure and ground state.", "Sm is calculated as trivalent, with its 4f electrons held in the core, so their moment and levels are left out. Its PAW file is pslibrary's, regenerated with an added f projector that was set by agreement with VASP.", "Sm's empty 4f level may really lie below the conduction band, and narrow the gap.", "The gap in r²SCAN is usually too narrow, unless a real 4f level lies inside it."], "caution": "The crystal's structure or ground state is in some doubt; see the notes after the results.", "structure": {"cell": {"a": 5.686, "b": 5.995, "c": 5.675, "beta": 102.68}, "sites": [["Li", "4e", 0.1629, 0.1394, 0.1775], ["Sm", "4e", 0.2985, 0.5699, 0.1959], ["O", "4e", 0.072, 0.6331, 0.7956], ["O", "4e", 0.4143, 0.2387, 0.9835]], "relaxed_in": "r²SCAN", "starting_structure": "a calculated one from the Materials Project"}, "values": {"has_imaginary_modes": false, "highest_frequency_cm-1": 694, "optical_frequencies_at_gamma_cm-1": [110, 110, 122, 130, 130, 142, 155, 161, 174, 196, 207, 223, 251, 265, 267, 269, 271, 283, 295, 296, 321, 328, 331, 352, 364, 373, 376, 384, 385, 396, 441, 448, 461, 470, 480, 496, 499, 511, 538, 548, 551, 595, 601, 602, 603], "highest_longitudinal_frequency_at_gamma_cm-1": 694, "frequencies_at_zone_boundary_cm-1": {"q = (1/2, 0, 0)": [65, 88, 98, 101, 124, 126, 134, 141, 144, 145, 160, 163, 213, 216, 244, 245, 258, 265, 273, 280, 281, 285, 289, 299, 316, 345, 360, 365, 374, 375, 400, 417, 421, 446, 462, 467, 474, 478, 478, 509, 514, 557, 558, 594, 596, 599, 608, 640], "q = (0, 1/2, 0)": [71, 71, 85, 85, 124, 124, 135, 135, 151, 151, 165, 165, 209, 209, 235, 235, 268, 268, 271, 271, 287, 287, 314, 314, 348, 348, 360, 360, 377, 377, 397, 397, 437, 437, 453, 453, 477, 477, 504, 504, 518, 518, 529, 529, 602, 602, 670, 670], "q = (1/2, 1/2, 0)": [75, 75, 104, 104, 119, 119, 145, 145, 158, 158, 167, 167, 221, 221, 242, 242, 261, 261, 279, 279, 285, 285, 322, 322, 339, 339, 351, 351, 377, 377, 400, 400, 424, 424, 452, 452, 472, 472, 486, 486, 526, 526, 560, 560, 609, 609, 641, 641], "q = (0, 0, 1/2)": [77, 77, 88, 88, 111, 111, 135, 135, 142, 142, 171, 171, 211, 211, 236, 236, 263, 263, 292, 292, 309, 309, 323, 323, 354, 354, 372, 372, 386, 386, 398, 398, 419, 419, 447, 447, 494, 494, 520, 520, 530, 530, 551, 551, 598, 598, 608, 608], "q = (1/2, 0, 1/2)": [91, 91, 100, 100, 120, 120, 128, 128, 153, 153, 167, 167, 214, 214, 230, 230, 278, 278, 282, 282, 302, 302, 328, 328, 345, 345, 348, 348, 401, 401, 404, 404, 414, 414, 433, 433, 474, 474, 500, 500, 535, 535, 577, 577, 599, 599, 612, 612], "q = (0, 1/2, 1/2)": [94, 94, 97, 97, 115, 115, 132, 132, 149, 149, 163, 163, 220, 220, 224, 224, 283, 283, 288, 288, 325, 325, 327, 327, 350, 350, 385, 385, 387, 387, 403, 403, 420, 420, 437, 437, 488, 488, 494, 494, 513, 513, 518, 518, 618, 618, 641, 641], "q = (1/2, 1/2, 1/2)": [98, 98, 107, 107, 111, 111, 122, 122, 165, 165, 165, 165, 217, 217, 235, 235, 275, 275, 300, 300, 319, 319, 337, 337, 366, 366, 370, 370, 378, 378, 380, 380, 419, 419, 429, 429, 454, 454, 490, 490, 536, 536, 544, 544, 615, 615, 629, 629]}, "dispersion_cm-1": {"(ζ, 0, 0)": {"ζ = 0": [0, 0, 0, 110, 111, 122, 130, 130, 142, 155, 161, 177, 207, 209, 223, 255, 265, 267, 271, 281, 293, 296, 321, 328, 331, 352, 364, 373, 376, 384, 385, 396, 397, 441, 461, 470, 471, 496, 499, 511, 519, 538, 551, 595, 598, 602, 603, 644], "ζ = 1/4*": [41, 53, 88, 108, 112, 122, 126, 135, 141, 155, 160, 171, 209, 213, 231, 249, 263, 269, 274, 281, 291, 302, 308, 310, 313, 331, 361, 369, 375, 376, 402, 403, 432, 437, 461, 467, 474, 479, 483, 498, 540, 547, 552, 595, 595, 601, 605, 642], "ζ = 1/2": [65, 88, 98, 101, 124, 126, 134, 141, 144, 145, 160, 163, 213, 216, 244, 245, 258, 265, 273, 280, 281, 285, 289, 299, 316, 345, 360, 365, 374, 375, 400, 417, 421, 446, 462, 467, 474, 478, 478, 509, 514, 557, 558, 594, 596, 599, 608, 640]}, "(0, ζ, 0)": {"ζ = 0": [0, 0, 0, 110, 111, 122, 130, 130, 142, 155, 161, 174, 196, 207, 224, 251, 265, 267, 269, 283, 295, 296, 321, 324, 331, 349, 364, 366, 376, 384, 385, 392, 441, 448, 451, 461, 470, 480, 499, 507, 511, 538, 548, 551, 601, 602, 603, 694], "ζ = 1/4*": [38, 48, 85, 99, 105, 124, 131, 131, 141, 157, 159, 179, 201, 209, 227, 250, 258, 267, 270, 285, 287, 299, 306, 332, 335, 339, 359, 366, 372, 380, 389, 414, 429, 444, 452, 462, 463, 482, 506, 507, 509, 531, 534, 543, 593, 604, 638, 688], "ζ = 1/2": [71, 71, 85, 85, 124, 124, 135, 135, 151, 151, 165, 165, 209, 209, 235, 235, 268, 268, 271, 271, 287, 287, 314, 314, 348, 348, 360, 360, 377, 377, 397, 397, 437, 437, 453, 453, 477, 477, 504, 504, 518, 518, 529, 529, 602, 602, 670, 670]}, "(0, 0, ζ)": {"ζ = 0": [0, 0, 0, 110, 111, 122, 130, 130, 142, 155, 161, 185, 199, 207, 223, 265, 267, 268, 271, 274, 288, 296, 321, 328, 331, 352, 364, 373, 376, 384, 385, 396, 441, 442, 461, 470, 480, 496, 499, 511, 538, 547, 551, 559, 595, 602, 603, 615], "ζ = 1/4*": [40, 48, 77, 103, 114, 114, 125, 129, 146, 155, 165, 170, 204, 223, 232, 246, 267, 268, 274, 291, 306, 309, 312, 330, 333, 344, 359, 370, 371, 385, 395, 405, 433, 446, 446, 462, 488, 494, 506, 508, 541, 543, 548, 557, 596, 601, 603, 613], "ζ = 1/2": [77, 77, 88, 88, 111, 111, 135, 135, 142, 142, 171, 171, 211, 211, 236, 236, 263, 263, 292, 292, 309, 309, 323, 323, 354, 354, 372, 372, 386, 386, 398, 398, 419, 419, 447, 447, 494, 494, 520, 520, 530, 530, 551, 551, 598, 598, 608, 608]}}, "density_of_states": {"bin_width_cm-1": 40, "percent_of_modes": [0, 2, 9, 9, 4, 7, 6, 9, 8, 9, 6, 7, 6, 6, 2, 6, 1, 0]}, "mean_frequency_cm-1": 334, "mean_frequency_by_element_cm-1": {"Li": 430, "Sm": 146, "O": 380}, "debye_temperature_of_the_mean_frequency_K": 641, "widest_gap_cm-1": 11, "branch_groups": [{"branches": 12, "range_cm-1": [0, 185], "kinetic_energy_percent": {"Sm": 87}}, {"branches": 36, "range_cm-1": [196, 694], "kinetic_energy_percent": {"O": 65, "Li": 31}}], "zero_point_energy_meV_per_atom": 62.2, "vibrational_free_energy_meV_per_atom": {"50 K": 62, "100 K": 61, "200 K": 52, "298 K": 35, "600 K": -53, "1000 K": -225}, "vibrational_entropy_J_per_K_mol_atoms": {"50 K": 1.1, "100 K": 4.6, "200 K": 12.6, "298 K": 19.8, "600 K": 35.0, "1000 K": 47.3}, "isochoric_heat_capacity_J_per_K_mol_atoms": {"50 K": 2.7, "100 K": 7.7, "200 K": 15.7, "298 K": 19.7, "600 K": 23.4, "1000 K": 24.4}, "isochoric_specific_heat_at_298_K_J_per_g_K": 0.416, "mean_on_site_force_constant_N_per_m": {"Li": 86, "Sm": 241, "O": 148}, "rms_displacement_along_one_axis_at_298_K_Å": {"Li": 0.12, "Sm": 0.063, "O": 0.077}, "rms_displacement_along_one_axis_at_0_K_Å": {"Li": 0.084, "Sm": 0.03, "O": 0.056}, "rms_displacement_by_axis_at_298_K_Å": {"Li": {"a": 0.096, "b": 0.087, "c": 0.153}, "Sm": {"a": 0.063, "b": 0.061, "c": 0.065}, "O": {"a": 0.075, "b": 0.075, "c": 0.081}}}, "ground_state": {"method": "r²SCAN", "program": "our DFT code", "energy_above_hull_meV_per_atom": 0, "magnetic_order_without_4f_moments": "none"}, "notes_on_the_results": {"notes": ["The zone's boundary is listed only where a wave doubles the cell. The softest mode there has 84% of its kinetic energy on Sm and 10% on O, and moves the atoms mostly along c. Li moves furthest.", "The remaining notes are on the crystal's structure and ground state.", "Only estimates put some other structures of this formula higher, so one may still be lower. They rest partly on a stored DFT result in VASP's r²SCAN, shifted by a fit to the scale of our DFT code's r²SCAN, and partly on a structure that a learned potential relaxed, and DFT didn't."]}, "run_times": {"this_property": ["Our DFT code, r²SCAN single point, 25 runs (16 atoms, 4×4×4 k-mesh): 13 to 24 s each on 4 vCPUs, summing to 8.0 min.", "Our DFT code, r²SCAN single point, 84 runs (32 atoms, 32 k-points): 11 to 23 s each on 16 vCPUs (AMD EPYC), summing to 20 min.", "Our DFT code, r²SCAN DFPT permittivity and Born charges with their ground state (16 atoms, 48 k-points, 4×4×4 k-mesh for the field's response in a reduced basis, 128-point k-mesh for the sum of the electric susceptibility): 94 s on 16 vCPUs (AMD EPYC).", "phonopy, phonon spectrum and thermal properties from given force constants (16 atoms): 6 s on 4 vCPUs (AMD EPYC).", "phonopy, phonon density of states from given force constants (16 atoms): 3 s on 4 vCPUs (AMD EPYC).", "phonopy, phonon dispersion from given force constants (16 atoms): 2 s on 4 vCPUs (AMD EPYC).", "Together these used 6.3 vCPU-hours."]}}